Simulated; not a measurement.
{"defect": "O in place of C", "passivant": "H", "place": "4.2 Å into the 4H-SiC from interface 1, the Si face, (0001), of 4H-SiC under SiO₂", "stack": "SiO₂ on the polar faces of 4H-SiC", "series": ["H beside an impurity on one C site of 4H-SiC (at C125) in a stack of SiO₂ on the polar faces of 4H-SiC, by the impurity", "H beside O on the C site of 4H-SiC in a stack of SiO₂ on the polar faces of 4H-SiC, by its depth at interface 1, the Si face, (0001), of 4H-SiC under SiO₂"], "model": "The clean cell has 282 atoms and is 11.1 × 11.1 Å in the plane. It repeats 15 Å of 4H-SiC and 11 Å of amorphous SiO₂, with no vacuum. In the plane the 4H-SiC has r²SCAN's lattice constant (a = 3.078 Å). The film is one small, fully bonded network of about 2.2 g/cm³, which stands in for the glass. Interface 1 has 11 Si–O bonds to the film, with one C adatom on three Si. Interface 2 has eight C–Si and three C–O bonds to the film. The cell is one of 48 networks that were annealed by switching bonds under a model of springs, with eight H atoms on chosen sorts of site. The learned potential PET-MAD relaxed the lowest, and r²SCAN chose among eight for a low energy, a clean gap, a small field in the channel and a usual density. The cell was aged until 47 anneals and pushes with PET-MAD proposed nothing that r²SCAN put 0.01 eV lower. r²SCAN then relaxed its atoms and its period. A real interface has many local structures, and this is only one.", "method": "Plane-wave PAW DFT in our DFT code, with waves that fade out about a cutoff of 510 eV and end at 561, the one k-point (¼, ¼, ¼) and 0.01 eV of Gaussian smearing. The meta-GGA r²SCAN and the screened hybrid HSE06 each relaxed all the atoms, at a fixed lattice. The learned potential PET-MAD, which knows no charge, relaxed 48 starts of the bare defect and 74 with the passivant, and proposed their forms. Rough neutral single points, and then the relaxed states' orbitals, suggested which charges could be stable with the Fermi level between about -0.2 and 3.4 eV on HSE06's scale below. No charge past ±4 was tried, nor past ±2 in a cell that differs from the clean one only by an O atom or an added H. r²SCAN relaxed the likeliest forms, and any that were built by rule, with the charge +2, +1 or 0 when bare and +3, +2, +1, 0 or −1 with the passivant. In each charge that the bare defect or the passivated one held, it also relaxed any new form among the lowest two that another learned potential found from those forms and 32 or more distortions. For the bare and the passivated defect that search had two rounds, whose starts and forms are counted together, repeats included. The second had more and other distortions, and handed up to twice as many forms to r²SCAN. HSE06 relaxed the lowest of them, and further starts. Each charge's lowest state was then solved again with a free spin and a search for lower electronic states. A charge counts only if it stays at the defect, and its periodic images are removed by this study's own solution of Komsa and Pasquarello's model for layered dielectrics. The single points are only of the charges that HSE06 holds. So small a cell can't show a shallow level. A layer's band edges are calculated apart, in the same functional on a k-mesh, and lined up by the potential at its inner atoms. They are the bulk material's, and lack a thin layer's confinement, though a monolayer's are those of the lone sheet. A crystal's have r²SCAN's shift from spin–orbit coupling, which nothing else has, and a glass's lie in the tails of its bands. No energy has vibrations or temperature.", "known_errors": "Against 10 measured activation energies of H₂'s reaction with dangling bonds and of the H's loss, with zero-point terms, HSE06 was 0.35 eV off on average (16% of their size). That missed our marks, but beat predicting no change between like cases. The others' mean misses were: HISS 0.36 eV (17%), r²SCAN 0.39 eV (18%). At the Si and Ge of a channel, its barriers counted from H₂ in the gas were on average 0.33 eV too low (21%), and its energies to free an H atom 0.48 eV too high (18%). Some of the measured barriers count from H₂ dissolved in the oxide, which could move that first error by 0.1 eV (6%) either way. Those are all in Si, SiGe, SiC or SiO₂, and no other material's, passivant's or step's energy was checked. r²SCAN's anharmonic X–H stretches were on average 2.6% from 12 measured ones, some of them on free surfaces. That failed our check, as it did no better between like cases than predicting no change. Against 10 measured levels of dangling bonds at Si and SiC under SiO₂, HSE06 was 0.58 eV off on average (28% of the gap). That failed our check, as it did no better between like cases than predicting no change. On Si its +1/0 levels were on average 0.31 eV too low (28%), and its 0/−1 levels 0.13 eV too high (12%). On SiC those of a C adatom over a second-layer C, which may not be the measured centre, were 2.01 eV too high (62%). On the hollow site, which was tried afterwards, its +1/0 level was 0.43 eV too low (13%), and its 0/−1 level 0.92 eV too high (28%). Against 46 measured levels of main-group defects in bulk crystals, placed in the middle of such stacks' channels, HSE06 gave a value for 43, and was 0.13 eV off on average (7% of the gap). That missed our marks, but beat predicting no change between like cases. Against 24 measured levels of transition metals placed likewise, HSE06 was 0.18 eV off on average (13% of the gap). That passed our check. Against 9 measured levels in insulators, which are less surely assigned, HSE06 gave a value for 7, and was 0.54 eV off on average (8% of the insulator's calculated gap), mostly too low. That missed our marks, but beat predicting no change between like cases. Against 36 measured valence offsets at insulators, HSE06 was 0.73 eV off on average (36% of their size), mostly too low. That missed our marks, but beat predicting no change between like cases. HSE06's isotropic hyperfine couplings were a median of 22% from 9 measured ones. That missed our marks, but beat predicting no change between like cases. This stack's HSE06 barrier for holes from 4H-SiC into amorphous SiO₂, at its (0001) face, is 0.64 eV (23%) under the median of 4 laboratories' measurements, which span 1.1 eV. This stack's HSE06 barrier for electrons from the valence edge of 4H-SiC into amorphous SiO₂, at its (0001) face, is 0.72 eV (12%) under one laboratory's measurement. A 4×4 k-mesh moved r²SCAN's formation energies of seven defects by up to 0.03 eV (about 1%) in a stack on Si that is 12 Å wide, and a Si vacancy's by 0.18 eV (about 5%) in one of 11 Å. The search for forms had one round unless the method says two, and it can miss a lower one, above all in a glass. After one round, a harder search put some charge over 0.1 eV lower in r²SCAN in 18 of 70 random defects, by 0.55 eV on average (19% of those formation energies) and up to 1.3. After two, a third round did so in 8 of 50 others, by 0.47 eV on average (23% of those formation energies) and up to 1.0. A state with fewer than two unpaired electrons had our DFT code's light search for lower electronic states, and its standard one lowered none of 180 such states. In 139 defects, VASP's r²SCAN levels on the same structures differed by 0.02 eV on average (0.8% of the first layer's HSE06 gap). In 73 cases drawn at random, a wider search from another seed found a passivated form over 0.1 eV lower in r²SCAN for 21, by up to 3.44 eV (74% of its binding energy). In 69 cases, VASP's r²SCAN binding energy on the same structures differed by 0.03 eV on average (0.5%).", "notes": ["The lone interstitial: In HSE06's charge +1 it brings the new bonds Si87–H283 and C102–H283. In HSE06's charge −1 it brings the new bonds Si76–H283, Si81–H283, Si87–H283 and Si116–H283.", "With the passivant: At a level outside the gap of 4H-SiC, one of the two charges would in time give its carrier to those bands. It stays at the defect here, since this thin cell's gap is wider or its own atoms hold it."], "conventions": "Edges, levels and orbitals count from each functional's own valence edge of 4H-SiC, where that layer comes nearest to the bare defect, though a lone interstitial inside that layer counts from the edge at its own place. A built-in field makes that edge vary with depth, which moves any energy that changes the charge. A binding energy is what it takes to remove the passivant, and a reaction energy is negative where passivation gives energy off. An energy at an edge or at mid-gap has the Fermi level there in 4H-SiC, and each defect in its lowest held charge. Atoms keep their numbers in the clean stack, added ones follow those, and z runs across the layers. Each near atom is at its periodic image nearest the defect, so a bond may cross the cell's edge. An IAO charge is an atom's charge in our DFT code's intrinsic atomic orbitals.", "band_edges_eV": {"HSE06": {"4H-SiC": {"valence": 0.0, "conduction": 3.13}, "amorphous SiO₂": {"valence": -2.12, "conduction": 5.35}}, "HISS": {"4H-SiC": {"valence": 0.0, "conduction": 3.67}, "amorphous SiO₂": {"valence": -2.49, "conduction": 6.05}}, "TASK": {"4H-SiC": {"valence": 0.0, "conduction": 2.96}, "amorphous SiO₂": {"valence": -1.95, "conduction": 6.55}}, "r²SCAN": {"4H-SiC": {"valence": 0.0, "conduction": 2.6}, "amorphous SiO₂": {"valence": -1.71, "conduction": 4.66}}, "G₀W₀ from HSE06, in the bulk crystal, on HSE06's scale, with no like correction to the defect's levels": {"known_error": "G₀W₀'s edges aren't shown to be better than the hybrids'. It has no vertex terms or vibrations, its gap of Si is 1.41 eV, or 26% over the 1.12 measured at room temperature, and a start from r²SCAN made seven crystals' gaps 6 to 15% narrower.", "4H-SiC": {"valence": -0.68, "conduction": 3.01}}}, "binding_energy_eV": {"against a free H atom": {"with both in charge +2": {"HSE06": -0.45, "HISS": -0.54, "r²SCAN": -0.31}, "with both in charge +1": {"HSE06": 2.38, "HISS": 2.47, "r²SCAN": 2.4}, "with both in charge 0": {"HSE06": 1.83, "HISS": 1.94, "r²SCAN": 1.98}, "at the valence edge": {"r²SCAN": 1.01}, "at mid-gap": {"HSE06": 2.16, "HISS": 2.23, "r²SCAN": 2.31}, "at the conduction edge": {"HSE06": 2.03, "HISS": 2.3, "r²SCAN": 2.08}}, "against interstitial H, as found at one place 7.0 Å into the 4H-SiC": {"at the valence edge, where HSE06 gives that the charge +1": {"r²SCAN": -0.34}, "at mid-gap, where HSE06 gives that the charge +1": {"HSE06": 2.05, "r²SCAN": 2.26}, "at the conduction edge, where HSE06 gives that the charge −1": {"HSE06": 0.81}}}, "reaction_energy_at_mid-gap_eV": {"exchanging atoms with H₂ molecules": {"HSE06": 0.1, "HISS": 0.03, "r²SCAN": 0.03}}, "effect on the gap of 4H-SiC": {"bare, it has a deep level in the gap; with the passivant, it has a deep level in the gap": ["HSE06", "HISS", "TASK", "r²SCAN"]}, "lowest_held_charges_as_the_Fermi_level_rises_through_that_gap": {"bare": {"HSE06": ["+2", "+1", "0"], "HISS": ["+2", "+1", "0"], "TASK": ["+2", "+1", "0"], "r²SCAN": ["+2", "+1", "0"]}, "passivated": {"HSE06": ["+3", "+1", "0", "−1"], "HISS": ["+3", "+1", "0", "−1"], "TASK": ["+1", "−1"], "r²SCAN": ["+1", "0", "−1"]}}, "charge_transition_levels_eV": {"bare": {"+2/+1": {"HSE06": 1.78, "HISS": 2.08, "TASK": 1.71, "r²SCAN": 1.39}, "+1/0": {"HSE06": 2.26, "HISS": 2.72, "TASK": 2.16, "r²SCAN": 1.91}}, "passivated": {"+3/+2, which are never the lowest together in HSE06": {"HSE06": 1.37, "HISS": 1.67, "TASK": 1.14, "r²SCAN": 0.95}, "+3/+1": {"HSE06": 0.16, "HISS": 0.37, "TASK": -0.1, "r²SCAN": -0.19}, "+2/+1, which are never the lowest together in HSE06": {"HSE06": -1.04, "HISS": -0.93, "TASK": -1.35, "r²SCAN": -1.32}, "+1/0": {"HSE06": 2.81, "HISS": 3.24, "TASK": 2.65, "r²SCAN": 2.33}, "0/−1": {"HSE06": 2.93, "HISS": 3.32, "TASK": 2.48, "r²SCAN": 2.51}}}, "agreement_of_the_functionals": {"spread_of_the_binding_energy_at_mid-gap": "0.15 eV, or 7% of HSE06's binding energy", "all_give_the_reaction_with_the_elements_one_sign": true}, "bare_at_mid-gap_in_HSE06": [{"charge": "+2", "net_spin_moment_mu_B": 0, "atoms": [{"atom": "O283", "bonds_angstrom": {"Si139": 1.925, "Si147": 1.932, "Si142": 1.939}, "bond_angles_degrees": [112.7, 113.7, 114.4], "iao_charge": -0.76}], "new_bonds_angstrom": {"Si139–O283": 1.92, "Si142–O283": 1.94, "Si147–O283": 1.93}, "largest_move_of_a_host_atom_angstrom": {"within 5 Å": 0.31, "beyond": 0.07}, "localised_orbitals": [{"eV": 2.19, "spin": "both", "filling": 0.0, "share_on_the_near_atoms": 0.6, "largest_shares": {"Si110": 0.21, "O283": 0.09, "Si139": 0.04, "C97": 0.04}}], "included_correction_for_periodic_images_eV": 0.31}], "passivated_in_HSE06": [{"charge": "+3", "net_spin_moment_mu_B": 0, "atoms": [{"atom": "O283", "bonds_angstrom": {"Si139": 1.873, "Si147": 1.927, "Si142": 1.938}, "bond_angles_degrees": [111.5, 114.9, 115.6], "iao_charge": -0.77}, {"atom": "H284", "bonds_angstrom": {"C122": 1.106, "Si107": 1.738}, "bond_angles_degrees": [111.9], "iao_charge": 0.18}, {"atom": "Si107", "bonds_angstrom": {"H284": 1.738, "C91": 1.805, "C92": 1.827, "C94": 1.841}, "bond_angles_degrees": [83.9, 88.4, 113.3, 117.5, 117.8, 129.5], "iao_charge": 1.14, "iao_charge_in_the_clean_stack": 1.05}, {"atom": "C122", "bonds_angstrom": {"H284": 1.106, "Si139": 1.874, "Si136": 1.913, "Si137": 1.952}, "bond_angles_degrees": [82.4, 93.8, 109.1, 111.6, 114.3, 141.1], "iao_charge": -0.94, "iao_charge_in_the_clean_stack": -1.06}], "new_bonds_angstrom": {"Si107–H284": 1.74, "C122–H284": 1.11, "Si139–O283": 1.87, "Si142–O283": 1.94, "Si147–O283": 1.93}, "broken_bonds_angstrom": {"Si107–C122": 2.38}, "largest_move_of_a_host_atom_angstrom": {"within 5 Å": 0.36, "beyond": 0.15}, "localised_orbitals": [{"eV": 1.69, "spin": "both", "filling": 0.0, "share_on_the_near_atoms": 0.53, "largest_shares": {"Si110": 0.25, "O283": 0.08, "C97": 0.04, "C102": 0.04}}], "included_correction_for_periodic_images_eV": 0.7}, {"charge": "+2", "net_spin_moment_mu_B": 1, "atoms": [{"atom": "O283", "bonds_angstrom": {"Si139": 1.81, "Si147": 1.867, "Si142": 1.87}, "bond_angles_degrees": [115.9, 118.5, 120.1], "iao_charge": -0.78}, {"atom": "H284", "bonds_angstrom": {"C122": 1.106, "Si107": 1.73}, "bond_angles_degrees": [127.9], "iao_charge": 0.14}, {"atom": "Si110", "bonds_angstrom": {"C102": 1.85, "C97": 1.85, "C94": 1.864}, "bond_angles_degrees": [113.5, 114.3, 114.7], "iao_charge_in_the_clean_stack": 1.05}, {"atom": "Si107", "bonds_angstrom": {"H284": 1.73, "C91": 1.805, "C92": 1.813, "C94": 1.82}, "bond_angles_degrees": [82.6, 94.1, 115.1, 118.2, 119.0, 119.3], "iao_charge": 1.14, "iao_charge_in_the_clean_stack": 1.05}, {"atom": "C122", "bonds_angstrom": {"H284": 1.106, "Si139": 1.872, "Si136": 1.89, "Si137": 1.919}, "bond_angles_degrees": [88.5, 97.5, 111.0, 112.3, 115.3, 129.6], "iao_charge_in_the_clean_stack": -1.06}], "new_bonds_angstrom": {"Si107–H284": 1.73, "C122–H284": 1.11, "Si139–O283": 1.81, "Si142–O283": 1.87, "Si147–O283": 1.87}, "broken_bonds_angstrom": {"Si107–C122": 2.56}, "largest_move_of_a_host_atom_angstrom": {"within 5 Å": 0.42, "beyond": 0.12}, "hirshfeld_spins": {"Si110": 0.42, "O283": 0.09}, "hyperfine_couplings_MHz": [{"atom": "Si110", "isotope": "Si-29", "isotropic": -361.3, "principal_values": [-499.6, -292.3, -291.9]}, {"atom": "O283", "isotope": "O-17", "isotropic": -141.3, "principal_values": [-162.9, -130.6, -130.5]}, {"atom": "Si87", "isotope": "Si-29", "isotropic": -33.2, "principal_values": [-37.5, -31.5, -30.6]}, {"atom": "C97", "isotope": "C-13", "isotropic": 9.6, "principal_values": [5.3, 5.3, 18.3]}], "localised_orbitals": [{"eV": 0.81, "spin": "up", "filling": 1.0, "share_on_the_near_atoms": 0.61, "largest_shares": {"Si110": 0.37, "O283": 0.1, "C97": 0.06, "C102": 0.06}}, {"eV": 2.28, "spin": "down", "filling": 0.0, "share_on_the_near_atoms": 0.53, "largest_shares": {"Si110": 0.2, "Si107": 0.07, "O283": 0.06, "C94": 0.03}}], "included_correction_for_periodic_images_eV": 0.32}, {"charge": "+1", "net_spin_moment_mu_B": 0, "atoms": [{"atom": "O283", "bonds_angstrom": {"Si110": 1.767, "Si142": 1.822, "Si147": 1.91}, "bond_angles_degrees": [116.3, 120.4, 122.5], "iao_charge": -0.81}, {"atom": "H284", "bonds_angstrom": {"Si139": 1.448}, "iao_charge": -0.17}], "new_bonds_angstrom": {"Si110–O283": 1.77, "Si139–H284": 1.45, "Si142–O283": 1.82, "Si147–O283": 1.91}, "largest_move_of_a_host_atom_angstrom": {"within 5 Å": 0.41, "beyond": 0.27}, "included_correction_for_periodic_images_eV": 0.08, "near_atoms_angstrom": {"O283": [0.63, -0.21, -0.56], "H284": [-0.6, 0.34, 0.71], "Si147": [-0.21, -1.65, 0.37], "Si142": [2.0, 0.63, 0.31], "Si139": [-1.36, 1.57, 0.67], "Si110": [0.27, 0.08, -2.26], "C162": [-0.26, -1.55, 2.28], "C131": [-1.9, -2.0, -0.29], "C122": [-2.88, 0.96, -0.22], "C132": [1.06, -2.84, -0.26], "C94": [-1.04, 1.34, -2.73], "C129": [2.23, 2.31, -0.42], "C102": [-0.22, -1.6, -2.82], "C154": [-1.24, 1.54, 2.58], "C126": [3.24, -0.6, -0.27], "Si167": [-1.57, -0.31, 2.91], "Si136": [-3.23, -0.8, 0.34], "C97": [1.93, 0.62, -2.86], "Si111": [3.22, -0.6, -2.18]}}, {"charge": "0", "net_spin_moment_mu_B": 1, "atoms": [{"atom": "O283", "bonds_angstrom": {"Si110": 1.644, "Si142": 1.682}, "bond_angles_degrees": [136.4], "iao_charge": -0.9}, {"atom": "H284", "bonds_angstrom": {"Si147": 1.584, "Si139": 1.742}, "bond_angles_degrees": [169.6], "iao_charge": -0.16}, {"atom": "Si139", "bonds_angstrom": {"H284": 1.742, "C122": 1.888, "C127": 1.908, "C154": 1.927}, "bond_angles_degrees": [85.3, 89.5, 107.8, 116.5, 117.1, 138.3], "iao_charge": 0.78, "iao_charge_in_the_clean_stack": 1.04}], "new_bonds_angstrom": {"Si110–O283": 1.64, "Si139–H284": 1.74, "Si142–O283": 1.68, "Si147–H284": 1.58}, "largest_move_of_a_host_atom_angstrom": {"within 5 Å": 0.25, "beyond": 0.17}, "hirshfeld_spins": {"Si139": 0.29, "Si147": 0.12, "O283": 0.05, "C127": 0.04}, "hyperfine_couplings_MHz": [{"atom": "Si139", "isotope": "Si-29", "isotropic": -441.3, "principal_values": [-538.1, -394.5, -391.3]}, {"atom": "Si147", "isotope": "Si-29", "isotropic": -216.9, "principal_values": [-262.4, -194.5, -193.6]}, {"atom": "H284", "isotope": "H-1", "isotropic": -52.5, "principal_values": [-71.4, -69.1, -16.9]}, {"atom": "Si168", "isotope": "Si-29", "isotropic": -55.5, "principal_values": [-59.9, -53.4, -53.1]}], "localised_orbitals": [{"eV": 2.3, "spin": "up", "filling": 1.0, "share_on_the_near_atoms": 0.64, "largest_shares": {"Si139": 0.24, "H284": 0.1, "Si147": 0.08, "C127": 0.06}}], "included_correction_for_periodic_images_eV": 0.0}, {"charge": "−1", "net_spin_moment_mu_B": 0, "atoms": [{"atom": "O283", "bonds_angstrom": {"Si147": 1.648, "Si142": 1.652}, "bond_angles_degrees": [145.8], "iao_charge": -0.91}, {"atom": "H284", "bonds_angstrom": {"Si110": 1.434}, "iao_charge": -0.11}], "new_bonds_angstrom": {"Si110–H284": 1.43, "Si142–O283": 1.65, "Si147–O283": 1.65}, "largest_move_of_a_host_atom_angstrom": {"within 5 Å": 0.66, "beyond": 0.08}, "localised_orbitals": [{"eV": 2.39, "spin": "both", "filling": 1.0, "share_on_the_near_atoms": 0.4, "largest_shares": {"Si139": 0.25, "Si168": 0.07, "Si137": 0.06, "Si140": 0.06}}], "included_correction_for_periodic_images_eV": 0.07}], "hydrogen's_vibrations_in_r²SCAN": {"charge": "+1", "stretches_with_only_that_bond's_atoms_moving_per_cm": [{"bond": "Si139–H284", "length_angstrom": 1.455, "with_H": {"harmonic": 2329, "anharmonic_fundamental": 2271}, "with_D": {"harmonic": 1676, "anharmonic_fundamental": 1645}}], "harmonic_modes_of_its_H_with_all_other_atoms_held_per_cm": [646, 1022, 2343], "their_zero_point_energy_eV": {"H": 0.249, "D": 0.176}}, "higher_forms_with_the_passivant": {"charge +3": {"r²SCAN": [{"eV_higher": 0.05, "net_spin_moment_mu_B": 0, "new_bonds_angstrom": {"C122–H284": 1.11, "Si137–H284": 1.73, "Si139–O283": 1.83, "Si142–O283": 1.88, "Si147–O283": 1.95}, "broken_bonds_angstrom": {"C122–Si137": 2.55}}, {"eV_higher": 0.15, "net_spin_moment_mu_B": 0, "new_bonds_angstrom": {"Si116–H284": 1.71, "C131–H284": 1.11, "Si139–O283": 1.92, "Si142–O283": 1.94, "Si147–O283": 1.88}, "broken_bonds_angstrom": {"Si116–C131": 2.3}}]}, "charge +1": {"r²SCAN": [{"eV_higher": 0.12, "net_spin_moment_mu_B": 0, "new_bonds_angstrom": {"Si110–H284": 1.42, "Si139–O283": 1.78, "Si142–O283": 1.89, "Si147–O283": 1.86}}, {"eV_higher": 0.2, "net_spin_moment_mu_B": 0, "new_bonds_angstrom": {"Si110–O283": 1.75, "Si139–O283": 2.05, "Si139–H284": 1.77, "Si142–O283": 1.77, "Si147–H284": 1.52}}, {"eV_higher": 3.0, "net_spin_moment_mu_B": 0, "new_bonds_angstrom": {"Si107–H284": 1.73, "C122–H284": 1.11, "Si139–O283": 1.77, "Si142–O283": 1.83, "Si147–O283": 1.85}, "broken_bonds_angstrom": {"Si107–C122": 2.67}}]}, "charge 0": {"HSE06": [{"eV_higher": 0.03, "net_spin_moment_mu_B": 1, "new_bonds_angstrom": {"Si110–H284": 1.47, "Si142–O283": 1.64, "Si147–O283": 1.64}}], "r²SCAN": [{"eV_higher": 0.04, "net_spin_moment_mu_B": 1, "new_bonds_angstrom": {"Si110–H284": 1.48, "Si139–O283": 1.64, "Si142–O283": 1.65}}]}, "charge −1": {"r²SCAN": [{"eV_higher": 0.04, "net_spin_moment_mu_B": 0, "new_bonds_angstrom": {"Si110–O283": 1.66, "Si139–H284": 1.64, "Si142–O283": 2.1, "Si147–O283": 1.8, "Si147–H284": 1.64}}, {"eV_higher": 0.27, "net_spin_moment_mu_B": 0, "new_bonds_angstrom": {"Si110–H284": 1.51, "Si142–O283": 1.63, "Si147–O283": 1.62}}, {"eV_higher": 0.4, "net_spin_moment_mu_B": 0, "new_bonds_angstrom": {"Si110–H284": 1.55, "Si139–O283": 1.62, "Si147–O283": 1.63}}]}}, "run_times": ["r²SCAN relaxation in our DFT code, 19 runs (282 to 283 atoms): 48 to 201 s each on 16 vCPUs (AMD EPYC).", "search of the defect's forms with the learned potential PET-MAD, 6 runs (282 to 283 atoms): 310 to 900 s each on 16 vCPUs (AMD EPYC, Intel Xeon).", "r²SCAN single point with a search for lower states in our DFT code, 4 runs (282 to 283 atoms): 88 to 113 s each on 16 vCPUs (AMD EPYC).", "r²SCAN rough single points on the proposed forms in our DFT code, 20 runs (282 to 283 atoms): 54 to 133 s each on 16 vCPUs (AMD EPYC, AMD EPYC 9755, Intel Xeon, Intel Xeon 6975P-C).", "r²SCAN relaxation in our DFT code, 52 runs (282 to 283 atoms): 10 to 27 s each on one H100.", "relaxations with a learned potential, and not DFT, 22 runs (282 to 283 atoms): 7 to 26 s each on one shared H100.", "r²SCAN single point with a search for lower states in our DFT code, 10 runs (282 to 283 atoms): 11 to 17 s each on one H100.", "HSE06 relaxation in our DFT code, 6 runs (282 to 283 atoms): 197 to 437 s each on 16 vCPUs (AMD EPYC).", "HSE06 single point with a search for lower states in our DFT code, 4 runs (282 to 283 atoms): 28 to 41 s each on one H200.", "HSE06 relaxation in our DFT code, 14 runs (282 to 283 atoms): 13 to 32 s each on one H100.", "HSE06 single point with a search for lower states in our DFT code, 8 runs (282 to 283 atoms): 30 to 39 s each on one H100.", "HISS single point with a search for lower states in our DFT code, 8 runs (282 to 283 atoms): 45 to 77 s each on one H100.", "HISS single point with a search for lower states in our DFT code (282 atoms): 53 s on one H200.", "TASK single point with a search for lower states in our DFT code, 8 runs (282 to 283 atoms): 11 to 18 s each on one H100.", "TASK single point with a search for lower states in our DFT code (282 atoms): 84 s on 16 vCPUs (AMD EPYC).", "r²SCAN displacements of hydrogen in our DFT code (283 atoms): 523 s on 16 vCPUs (AMD EPYC 9755)."]}